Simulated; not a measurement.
{"formula": "Mg14NbZn", "space_group": "P-6m2", "property": "relaxed structure and formation energy", "method": {"name": "r²SCAN", "program": "dft", "known_error": "On alloys and other crystals with few anions or none in our tests, it missed measured formation enthalpies by 0.05 eV per atom and volumes by 1.5% on average. Its competing phases and elements may have used any of our builds. Put on one zero, their energies agreed within 0.13 meV per atom in nine of ten, but about one magnetic run in fifty ended in another state."}, "notes": ["A learned potential took the relaxation's first steps, and DFT finished it. No distortion of lower symmetry was looked for, except any that an order of spins or orbitals brings, so the crystal may be unstable against one.", "The hull is built from a list of measured and predicted phases of these elements, in the same method. Most of those were relaxed by a learned potential and then loosely by DFT, which in a few left the potential's cell as it was.", "In our tests the cohesive energies of 22 transition metals missed by 0.4 eV per atom on average, and a compound carries its elements' errors in proportion.", "The states at the Fermi level are averaged over about 0.1 eV.", "A label such as Mg1 counts that element's sites, in the structure's order.", "The formation energy is relative to hcp Mg, bcc Nb and hcp Zn.", "The relaxed crystal is itself among the listed phases, one from the Materials Project.", "A non-collinear magnetic order, of which none was calculated, may be lower."], "caution": "Some of these results are doubtful; see the notes after them.", "values": {"formation_energy_eV_per_atom": 0.066, "energy_above_hull_meV_per_atom": 89, "cohesive_energy_eV_per_atom": 1.93, "band_gap_eV": 0.0, "states_at_fermi_level_per_eV_per_atom": 0.42, "unenhanced_sommerfeld_coefficient_mJ_per_K2_per_mol_of_atoms": 1.0, "density_g_per_cm3": 2.43, "volume_Å3_per_atom": 21.31, "magnetic_order": "antiferromagnetic", "kind_of_order_is_decided_in_this_method": true, "net_moment_μB_per_formula_unit": 0.0, "dimensions_of_bonding": 3, "is_polar": false, "nearest_neighbours_Å": {"Mg–Mg": 3.02, "Mg–Zn": 3.04, "Mg–Nb": 3.05}, "neighbours": {"Mg1": "12 Mg (3 at 3.07, 3 at 3.12 and 6 at 3.14 Å) [anticuboctahedron]", "Mg2": "10 Mg at 3.07 to 3.19 Å and 2 Nb at 3.14 Å [anticuboctahedron]", "Mg3": "10 Mg (6 at 3.11, 2 at 3.12 and 2 at 3.16 Å) and 2 Zn at 3.14 Å [anticuboctahedron]", "Mg4": "10 Mg at 3.02 to 3.25 Å, 1 Zn at 3.04 Å and 1 Nb at 3.05 Å [anticuboctahedron]", "Nb": "12 Mg (6 at 3.05 and 6 at 3.14 Å) [anticuboctahedron]", "Zn": "12 Mg (6 at 3.04 and 6 at 3.14 Å) [anticuboctahedron]"}, "lowest_mixture_of_other_formulas": [{"formula": "Mg", "share_of_atoms": 0.875}, {"formula": "Nb6Zn7", "space_group": "R-3m", "share_of_atoms": 0.116, "formation_energy_eV_per_atom": -0.204, "structure_is_from": "the Materials Project"}, {"formula": "Nb", "share_of_atoms": 0.009}], "energy_above_that_mixture_meV_per_atom": 89}, "structure": {"cell": {"a": 6.274, "c": 10.003}, "sites": [["Mg", "2g", 0, 0, 0.2456], ["Mg", "3j", 0.8307, 0.1693, 0], ["Mg", "3k", 0.8345, 0.1655, 0.5], ["Mg", "6n", 0.4938, 0.5062, 0.2508], ["Nb", "1c", "1/3", "2/3", 0], ["Zn", "1d", "1/3", "2/3", 0.5]], "relaxed_in": "r²SCAN", "before_relaxation": {"source": "a calculated one from the Alexandria database", "space_group": "P-6m2", "cell": {"a": 6.274, "c": 10.075}, "sites": [["Mg", "2g", 0, 0, 0.2456], ["Mg", "3j", 0.831, 0.169, 0], ["Mg", "3k", 0.8338, 0.1662, 0.5], ["Mg", "6n", 0.4932, 0.5068, 0.2481], ["Nb", "1c", "1/3", "2/3", 0], ["Zn", "1d", "1/3", "2/3", 0.5]]}}, "notes_on_the_results": {"notes": ["Another structure of this formula, one from the Materials Project in space group Amm2, lies 1 meV per atom above the crystal, which counts as a tie, and has nearly the same volume.", "Only some starts reach its moments, and DFT often gives such a metal moments that the real one lacks, so this one's may not be real.", "In its magnetic order, a distortion shifts atoms by up to 0.01 Å, which is averaged out in the structure that is given."]}, "run_times": {"relaxation_and_ground_state": ["The learned potential PET-MAD, first guess at the structure, which DFT may not use (16 atoms): 10 s on 4 vCPUs (AMD EPYC).", "r²SCAN single point, 5 runs (16 atoms): from 26 s (144 k-points, light settings) to 58 s (144 k-points, spin-polarised, light settings) on 4 vCPUs (Intel Xeon), summing to 3.7 min.", "r²SCAN single point, 5 runs: from 18 s (16 atoms, 847 k-points) to 2.6 min (32 atoms, 324 k-points, spin-polarised) on 16 vCPUs, summing to 4.3 min.", "r²SCAN relaxation, 4 runs: from 12 s (16 atoms, 144 k-points, 4 steps) to 5.6 min (32 atoms, 324 k-points, spin-polarised, 5 steps) on 16 vCPUs (Intel Xeon), summing to 8.1 min.", "r²SCAN single point with band energies (32 atoms, 324 k-points, bands at 83 k-points, spin-polarised): 3.6 min on 16 vCPUs (Intel Xeon).", "Together these used 4.5 vCPU-hours."]}}